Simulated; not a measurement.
{"formula": "RuPdZnAl", "space_group": "F-43m", "property": "relaxed structure and formation energy", "method": {"name": "r²SCAN", "program": "dft", "known_error": "On alloys and other crystals with few anions or none in our tests, it missed measured formation enthalpies by 0.05 eV per atom and volumes by 1.5% on average. Its competing phases and elements may have used any of our builds. Put on one zero, their energies agreed within 0.13 meV per atom in nine of ten, but about one magnetic run in fifty ended in another state."}, "notes": ["A learned potential took the relaxation's first steps, and DFT finished it. No distortion of lower symmetry was looked for, except any that an order of spins or orbitals brings, so the crystal may be unstable against one.", "The hull is built from a list of measured and predicted phases of these elements, in the same method. Most of those were relaxed by a learned potential and then loosely by DFT, which in a few left the potential's cell as it was.", "In our tests the cohesive energies of 22 transition metals missed by 0.4 eV per atom on average, and a compound carries its elements' errors in proportion.", "The states at the Fermi level are averaged over about 0.1 eV.", "Our list of phases has no other structure of this formula, so none was compared."], "values": {"formation_energy_eV_per_atom": -0.583, "energy_above_hull_meV_per_atom": 75, "cohesive_energy_eV_per_atom": 4.45, "band_gap_eV": 0.0, "states_at_fermi_level_per_eV_per_atom": 0.32, "unenhanced_sommerfeld_coefficient_mJ_per_K2_per_mol_of_atoms": 0.74, "density_g_per_cm3": 9.21, "volume_Å3_per_atom": 13.52, "magnetic_order": "none", "dimensions_of_bonding": 3, "is_polar": false, "nearest_neighbours_Å": {"Pd–Al": 2.6, "Pd–Zn": 2.6, "Ru–Zn": 2.6}, "neighbours": {"Ru": "4 Zn at 2.60 Å, 4 Al at 2.60 Å and 6 Pd at 3.00 Å", "Pd": "4 Zn at 2.60 Å, 4 Al at 2.60 Å and 6 Ru at 3.00 Å", "Zn": "4 Ru at 2.60 Å, 4 Pd at 2.60 Å and 6 Al at 3.00 Å", "Al": "4 Pd at 2.60 Å, 4 Ru at 2.60 Å and 6 Zn at 3.00 Å"}, "lowest_mixture_of_other_formulas": [{"formula": "Ru2PdAl3", "space_group": "Cmmm", "share_of_atoms": 0.5, "formation_energy_eV_per_atom": -0.881, "structure_is_by_analogy": true}, {"formula": "PdZn", "space_group": "P4/mmm", "share_of_atoms": 0.333, "formation_energy_eV_per_atom": -0.596, "structure_is_from": "the Materials Project"}, {"formula": "RuZn3", "space_group": "I4/mmm", "share_of_atoms": 0.111, "formation_energy_eV_per_atom": -0.175, "structure_is_from": "the Materials Project"}, {"formula": "Ru", "share_of_atoms": 0.056}], "energy_above_that_mixture_meV_per_atom": 75}, "structure": {"cell": {"a": 6.002}, "sites": [["Ru", "4a", 0, 0, 0], ["Pd", "4b", 0.5, 0.5, 0.5], ["Zn", "4c", 0.25, 0.25, 0.25], ["Al", "4d", 0.75, 0.75, 0.75]], "relaxed_in": "r²SCAN", "before_relaxation": {"source": "a calculated one from the Alexandria database", "space_group": "F-43m", "cell": {"a": 6.062}, "sites": [["Ru", "4a", 0, 0, 0], ["Pd", "4b", 0.5, 0.5, 0.5], ["Zn", "4c", 0.25, 0.25, 0.25], ["Al", "4d", 0.75, 0.75, 0.75]]}}, "notes_on_the_results": {"notes": ["The formation energy is relative to hcp Ru, fcc Pd (ferromagnetic in r²SCAN, unlike the real metal; the moments lower that metal by about 10 meV per Pd atom), hcp Zn and fcc Al.", "No lower state came from starting with parallel spins."]}, "run_times": {"relaxation_and_ground_state": ["The learned potential PET-MAD, first guess at the structure, which DFT may not use (4 atoms): 10 s on 4 vCPUs (Intel Xeon).", "r²SCAN single point, 4 runs (4 atoms): from 6 s (9×9×9 k-mesh, spin-polarised, light settings) to 13 s (6×6×6 k-mesh, spin-polarised) on 4 vCPUs, summing to 36 s.", "r²SCAN relaxation, 2 runs (4 atoms): 6 s (9×9×9 k-mesh, 2 steps) and 12 s (16×16×16 k-mesh, 4 steps) on 4 vCPUs.", "r²SCAN single point with band energies (4 atoms, 9×9×9 k-mesh, bands at 145 k-points): 8 s on 4 vCPUs (AMD EPYC).", "Together these used 4.8 vCPU-minutes."]}}